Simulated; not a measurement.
{"formula": "C32H30S2", "space_group": "P-1", "property": "electric field gradients and quadrupole couplings", "method": {"name": "r²SCAN+rVV10", "program": "dft", "known_error": "In our tests on 74 crystals, 83 quadrupole couplings of various elements lay typically 10% from the measured ones, and within 25% four times in five, though small ones can be far off."}, "notes": ["The gradients are for atoms at rest. Vzz is the tensor's principal value of largest size. A coupling is the size of eQVzz/h, for the isotope's tabulated quadrupole moment Q (Stone, IAEA, INDC(NDS)-0833, 2021). A site's number counts its element's sites in the structure's order.", "Our tests had no ²H. Where water or a CH₃, NH₃ or NH₄ group turns, a measured coupling is an average, and can be far smaller.", "The remaining notes are on the crystal's structure and ground state.", "In a crystal of molecules, the gap in r²SCAN+rVV10 was typically 35 to 45% narrower than by G₀W₀ in our tests."], "structure": {"cell": {"a": 7.268, "b": 7.485, "c": 11.974, "alpha": 78.04, "beta": 77.63, "gamma": 79.99}, "sites": [["C", "2i", 0.0082, 0.2302, 0.326], ["C", "2i", 0.0911, 0.4815, 0.847], ["C", "2i", 0.101, 0.4671, 0.1614], ["C", "2i", 0.125, 0.885, 0.1581], ["C", "2i", 0.148, 0.3236, 0.2508], ["C", "2i", 0.1812, 0.7218, 0.6864], ["C", "2i", 0.2305, 0.576, 0.7724], ["C", "2i", 0.2508, 0.5588, 0.0779], ["C", "2i", 0.2618, 0.7333, 0.3356], ["C", "2i", 0.2796, 0.8492, 0.2277], ["C", "2i", 0.2826, 0.2398, 0.5649], ["C", "2i", 0.4023, 0.7065, 0.4022], ["C", "2i", 0.4174, 0.0912, 0.7452], ["C", "2i", 0.4219, 0.4629, 0.0394], ["C", "2i", 0.4356, 0.2056, 0.6363], ["C", "2i", 0.4436, 0.9339, 0.1875], ["H", "2i", -0.0011, 0.8257, 0.2078], ["H", "2i", 0.048, 0.1187, 0.394], ["H", "2i", 0.0837, 0.0325, 0.1299], ["H", "2i", 0.1296, 0.369, 0.9147], ["H", "2i", 0.1365, 0.6642, 0.3682], ["H", "2i", 0.1944, 0.1287, 0.5884], ["H", "2i", 0.1885, 0.3679, 0.5787], ["H", "2i", 0.2898, 0.7966, 0.6286], ["H", "2i", 0.2952, 0.2859, 0.261], ["H", "2i", 0.2937, 0.0197, 0.7779], ["H", "2i", 0.3417, 0.2547, 0.4721], ["H", "2i", 0.3779, 0.5351, 0.7818], ["H", "2i", 0.3847, 0.6164, 0.4861], ["H", "2i", 0.4394, 0.3148, 0.0693], ["H", "2i", 0.4625, 0.0217, 0.1026], ["S", "2i", 0.1972, 0.7948, 0.0221]], "relaxed_in": "r²SCAN+rVV10", "starting_structure": "a measured one from the Crystallography Open Database"}, "values": {"sites": {"C1": {"Vzz_1e21_V_per_m2": 2.88, "asymmetry": 0.17}, "C2": {"Vzz_1e21_V_per_m2": 2.98, "asymmetry": 0.14}, "C3": {"Vzz_1e21_V_per_m2": 2.58, "asymmetry": 0.47}, "C4": {"Vzz_1e21_V_per_m2": 2.59, "asymmetry": 0.31}, "C5": {"Vzz_1e21_V_per_m2": 2.74, "asymmetry": 0.17}, "C6": {"Vzz_1e21_V_per_m2": 2.91, "asymmetry": 0.17}, "C7": {"Vzz_1e21_V_per_m2": 3.08, "asymmetry": 0.09}, "C8": {"Vzz_1e21_V_per_m2": -2.28, "asymmetry": 0.18}, "C9": {"Vzz_1e21_V_per_m2": 2.79, "asymmetry": 0.21}, "C10": {"Vzz_1e21_V_per_m2": 2.53, "asymmetry": 0.51}, "C11": {"Vzz_1e21_V_per_m2": 0.52, "asymmetry": 0.43}, "C12": {"Vzz_1e21_V_per_m2": 2.69, "asymmetry": 0.17}, "C13": {"Vzz_1e21_V_per_m2": 2.76, "asymmetry": 0.17}, "C14": {"Vzz_1e21_V_per_m2": 2.58, "asymmetry": 0.16}, "C15": {"Vzz_1e21_V_per_m2": 2.85, "asymmetry": 0.37}, "C16": {"Vzz_1e21_V_per_m2": 2.87, "asymmetry": 0.16}, "H1": {"Vzz_1e21_V_per_m2": 2.74, "asymmetry": 0.03, "isotope": "2H", "quadrupole_coupling_size_MHz": 0.19, "highest_NQR_line_MHz": 0.144}, "H2": {"Vzz_1e21_V_per_m2": 2.89, "asymmetry": 0.06, "isotope": "2H", "quadrupole_coupling_size_MHz": 0.2, "highest_NQR_line_MHz": 0.153}, "H3": {"Vzz_1e21_V_per_m2": 2.69, "asymmetry": 0.02, "isotope": "2H", "quadrupole_coupling_size_MHz": 0.186, "highest_NQR_line_MHz": 0.14}, "H4": {"Vzz_1e21_V_per_m2": 2.86, "asymmetry": 0.05, "isotope": "2H", "quadrupole_coupling_size_MHz": 0.197, "highest_NQR_line_MHz": 0.151}, "H5": {"Vzz_1e21_V_per_m2": 2.88, "asymmetry": 0.07, "isotope": "2H", "quadrupole_coupling_size_MHz": 0.199, "highest_NQR_line_MHz": 0.153}, "H6": {"Vzz_1e21_V_per_m2": 2.81, "asymmetry": 0.03, "isotope": "2H", "quadrupole_coupling_size_MHz": 0.194, "highest_NQR_line_MHz": 0.147}, "H7": {"Vzz_1e21_V_per_m2": 2.74, "asymmetry": 0.02, "isotope": "2H", "quadrupole_coupling_size_MHz": 0.189, "highest_NQR_line_MHz": 0.143}, "H8": {"Vzz_1e21_V_per_m2": 2.9, "asymmetry": 0.06, "isotope": "2H", "quadrupole_coupling_size_MHz": 0.2, "highest_NQR_line_MHz": 0.153}, "H9": {"Vzz_1e21_V_per_m2": 2.88, "asymmetry": 0.07, "isotope": "2H", "quadrupole_coupling_size_MHz": 0.199, "highest_NQR_line_MHz": 0.153}, "H10": {"Vzz_1e21_V_per_m2": 2.86, "asymmetry": 0.06, "isotope": "2H", "quadrupole_coupling_size_MHz": 0.197, "highest_NQR_line_MHz": 0.151}, "H11": {"Vzz_1e21_V_per_m2": 2.81, "asymmetry": 0.03, "isotope": "2H", "quadrupole_coupling_size_MHz": 0.194, "highest_NQR_line_MHz": 0.147}, "H12": {"Vzz_1e21_V_per_m2": 2.85, "asymmetry": 0.06, "isotope": "2H", "quadrupole_coupling_size_MHz": 0.197, "highest_NQR_line_MHz": 0.151}, "H13": {"Vzz_1e21_V_per_m2": 2.88, "asymmetry": 0.06, "isotope": "2H", "quadrupole_coupling_size_MHz": 0.199, "highest_NQR_line_MHz": 0.153}, "H14": {"Vzz_1e21_V_per_m2": 2.84, "asymmetry": 0.06, "isotope": "2H", "quadrupole_coupling_size_MHz": 0.196, "highest_NQR_line_MHz": 0.15}, "H15": {"Vzz_1e21_V_per_m2": 2.85, "asymmetry": 0.05, "isotope": "2H", "quadrupole_coupling_size_MHz": 0.197, "highest_NQR_line_MHz": 0.15}, "S": {"Vzz_1e21_V_per_m2": -25.2, "asymmetry": 0.64, "Vzz_axis": "at 89° to its shortest bond (to C)", "isotope": "33S", "quadrupole_coupling_size_MHz": 42.3, "highest_NQR_line_MHz": 22.5}}}, "ground_state": {"method": "r²SCAN+rVV10", "program": "dft", "energy_above_hull_meV_per_atom": 144, "magnetic_order": "none"}, "notes_on_the_results": {"notes": ["By Löwdin's projections, S's p orbital along the axis of Vzz holds 1.85 electrons, and the two across it 1.15 each on average. These counts move charge from anions to cations, so they compare only between sites with like neighbours, and to about 0.03 electron. In our tests such counts followed large changes of a gradient, but not always those of about 10%.", "The remaining notes are on the crystal's structure and ground state.", "Its volume ends 5% smaller than in the measured structure from which it began. The calculation leaves out thermal and zero-point expansion."]}, "run_times": {"this_property": ["r²SCAN+rVV10 single point with electric field gradients (64 atoms, 75 k-points): 22 s on 16 vCPUs (AMD EPYC).", "r²SCAN+rVV10 single point (64 atoms, 75 k-points): 35 s on 16 vCPUs (AMD EPYC).", "Together these used 15 vCPU-minutes."]}}